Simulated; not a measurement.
{"material": "amorphous Al₅₁Ta₄₉ oxide", "nominal_atomic_percent": {"Al": 17.06, "O": 66.56, "Ta": 16.39}, "how_its_cells_were_made": "The learned potential PET-MAD-S 1.6 cooled 6 melts of about 102 atoms (starting temperature 3900 to 4300 K) at 85 to 94 K/ps, with its pressure corrected to DFT's, to 45% of their starting temperature, and then to 300 K in a few ps. VASP, in r²SCAN+rVV10 without spin, then relaxed each glass's atoms and volume at 0 K. Springs kept the hot anions from pairing. So fast a quench leaves more disorder than a real glass has, and the composition may really crystallise or unmix.", "cell": "Number 3 of 6. One cell's values scatter about the glass's.", "atoms_in_the_cell": {"Al": 17, "O": 68, "Ta": 17}, "structure": {"method": "A learned potential's quench, last relaxed in r²SCAN+rVV10 by our DFT code.", "cubic_cell_side_angstrom": 11.121, "positions_angstrom": {"Al": [[6.83, 4.04, 5.07], [4.27, 4.88, 10.57], [0.36, 9.76, 5.97], [1.37, 3.44, 10.7], [5.26, 4.42, 7.83], [7.17, 9.98, 3.89], [1.54, 2.98, 2.73], [8.78, 0.85, 1.69], [7.25, 0.61, 10.05], [7.94, 2.8, 7.76], [0.42, 0.66, 4.26], [8.31, 3.97, 2.33], [4.14, 7.36, 8.26], [2.12, 6.4, 9.89], [10.07, 9.41, 2.8], [5.53, 0.36, 1.2], [10.98, 6.04, 2.99]], "O": [[3.91, 8.04, 1.29], [7.6, 10.69, 5.5], [2.37, 5.49, 5.26], [5.21, 8.71, 8.61], [10.8, 10.15, 4.2], [1.28, 9.78, 1.78], [1.55, 7.35, 0.17], [3.72, 4.03, 7.03], [7.64, 2.25, 9.46], [3.55, 0.93, 8.39], [7.29, 0.65, 0.76], [9.68, 10.31, 1.3], [9.26, 3.81, 8.53], [0.22, 4.21, 2.78], [6.8, 10.95, 8.34], [7.29, 8.3, 6.63], [5.98, 8.8, 4.55], [1.77, 2.44, 0.91], [1.23, 0.05, 10.51], [6.82, 4.31, 3.14], [1.25, 2.91, 9.0], [4.84, 4.78, 1.11], [9.94, 9.82, 6.83], [3.18, 3.55, 3.07], [1.45, 0.06, 5.5], [6.95, 5.87, 5.26], [1.48, 10.3, 7.64], [3.67, 0.16, 1.24], [6.46, 7.18, 2.22], [8.9, 11.06, 9.9], [8.55, 1.52, 6.78], [6.69, 2.23, 4.72], [2.46, 4.77, 10.75], [5.4, 6.2, 7.48], [3.57, 1.79, 5.56], [5.21, 3.97, 9.47], [8.47, 7.93, 0.38], [8.26, 0.13, 3.29], [4.96, 4.11, 4.63], [10.45, 7.7, 2.37], [3.85, 7.68, 6.42], [10.58, 5.73, 4.67], [3.38, 9.91, 9.93], [0.14, 3.96, 6.59], [10.32, 1.78, 4.74], [4.61, 6.83, 4.18], [5.36, 2.01, 1.93], [8.02, 4.11, 0.58], [1.6, 6.72, 3.04], [4.39, 10.35, 6.71], [3.93, 6.39, 9.72], [1.21, 8.24, 5.64], [1.39, 2.99, 4.63], [3.13, 8.72, 3.57], [8.44, 8.78, 8.93], [5.53, 0.15, 10.45], [5.83, 10.07, 2.47], [9.15, 5.57, 2.42], [0.82, 5.82, 8.8], [8.79, 2.37, 2.75], [11.05, 8.92, 9.92], [10.79, 4.09, 10.56], [1.12, 1.17, 2.77], [9.71, 1.81, 0.4], [8.73, 3.68, 5.04], [2.33, 7.87, 8.69], [8.4, 8.73, 3.3], [6.68, 3.74, 6.97]], "Ta": [[9.35, 9.37, 10.46], [3.21, 3.71, 5.28], [8.32, 1.45, 4.83], [9.06, 3.17, 10.54], [10.66, 3.88, 4.81], [1.65, 9.56, 9.31], [2.08, 8.07, 1.78], [2.65, 7.31, 4.97], [0.07, 4.21, 8.42], [5.9, 7.2, 5.84], [8.31, 7.25, 2.08], [4.85, 10.51, 8.79], [4.98, 8.29, 2.89], [3.03, 0.42, 6.68], [5.06, 3.69, 2.56], [8.12, 9.84, 7.26], [1.9, 0.41, 1.07]]}}, "density": {"method": "The volume that VASP's r²SCAN+rVV10 gave after the learned potential's quench.", "known_error": "It was 4% from the measured density (root mean square) in 45 oxide glasses and dense films.", "g_per_cm3": 5.58}, "thermal_conductivity": {"method": "Calculated by the harmonic theory of Allen and Feldman, in r²SCAN+rVV10 without spin, by our plane-wave PAW DFT code. That relaxed the cell's atoms again at its volume, to 0.003 eV/Å, and found its force constants by perturbation theory, at 500 eV and Γ. They were interpolated to 4×4×4 wavevectors, with the long-ranged forces of the Born charges. A mode's diffusivity sums its couplings to the others by the heat flux, and we gave that sum's delta function a Gaussian's standard deviation of 1.3 meV, which is four spacings of the lower half of the modes. The modes have Bose–Einstein statistics, and the structure is frozen at every temperature. Anharmonicity, the long free paths of sound waves, any electrons' heat and a film's interfaces are left out.", "known_error": "It usually reads low, and it failed its check on films. For about 55 bulk oxide glasses at room temperature, it gave a median 0.8 of the measured value, and 0.65 to 1.1 for eight in ten. About a quarter of those were measured as diffusivities, which we multiplied by our own heat capacities. For 19 oxide and nitride films the median was 0.8 too, but that range was 0.5 to 1.6, and it predicted the changes between one laboratory's films no better than assuming none. In–Zn and In–Ga–Zn oxides read 0.45 to 0.75, and no oxide of Hf or Zr could be checked. Other temperatures are nearly unchecked, and the cold values can be much lower still, as Si₃N₄'s was at 100 K.", "at_300_k_w_per_m_k": 0.669, "along_x_y_and_z_at_300_k_w_per_m_k": [0.66, 0.644, 0.701], "by_temperature_w_per_m_k": {"100 K": 0.311, "150 K": 0.438, "200 K": 0.536, "250 K": 0.611, "300 K": 0.669, "400 K": 0.746, "500 K": 0.793, "600 K": 0.822}}, "dielectric_response": {"method": "Perturbation theory in r²SCAN+rVV10 by our DFT code, on a shifted 2×2×2 mesh, with the ions' part from the harmonic modes at Γ. One soft mode can dominate that part in a cell.", "known_error": "These weren't themselves checked against measurements. In 356 oxide cells both constants were a median 2% above those of a method in VASP, whose static constant erred by about 25% against measured oxides. That one was 1.6 to 1.8 times too high for five of nine films with much La or Zr, and only 0.4 to 0.6 of the four highest measured constants, those of Nb₂O₅, SrTa₂O₆, LaLuO₃ and a bismuth borate.", "electronic_dielectric_constant": 3.33, "static_dielectric_constant": 10.2, "mean_born_charges_e": {"Al": 3.06, "O": -2.05, "Ta": 5.15}}, "run_times": ["r²SCAN+rVV10 relaxation, perturbation theory with a field and Allen–Feldman sums in our DFT code (102 atoms): 477 s on 16 vCPUs (AMD EPYC)."]}